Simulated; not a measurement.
{"formula": "CoAu6Zn12", "space_group": "R-3m", "property": "relaxed structure and formation energy", "method": {"name": "r²SCAN", "program": "dft", "known_error": "On magnetic metals in our tests, it missed measured formation enthalpies by 0.08 eV per atom and volumes by 2% on average. Its competing phases and elements may have used any of our builds. Put on one zero, their energies agreed within 0.13 meV per atom in nine of ten, but about one magnetic run in fifty ended in another state."}, "notes": ["A learned potential took the relaxation's first steps, and DFT finished it. No distortion of lower symmetry was looked for, except any that an order of spins or orbitals brings, so the crystal may be unstable against one.", "The values with spin–orbit coupling rest on a further run, with no atom moved and the spins started along c. All the others leave it out.", "The hull is built from a list of measured and predicted phases of these elements, in the same method. Most of those were relaxed by a learned potential and then loosely by DFT, which in a few left the potential's cell as it was.", "In our tests the cohesive energies of 22 transition metals missed by 0.4 eV per atom on average, and a compound carries its elements' errors in proportion.", "The states at the Fermi level are averaged over about 0.1 eV.", "A label such as Zn1 counts that element's sites, in the structure's order.", "The formation energy is relative to ferromagnetic fcc Co (lower in r²SCAN than its usual form), fcc Au and hcp Zn.", "Our list of phases has no other structure of this formula, so none was compared.", "r²SCAN puts the magnetic metals Cr, Fe and Co too low in energy beside many of their compounds, so one that has been made can seem unstable, most of all where that element is among its competing phases. In our tests, the formation energies of CoSb, Co₂P, Zr₂Co, HfCo₂, FeGe, FeSi and Cr₃Si lay about 0.1 to 0.2 eV per atom above measured ones, but those of Pt's alloys with Cr or Fe (CrPt₃, FePt, FePt₃ and Fe₃Pt) lay about as far below.", "r²SCAN can give a metal moments that are too large, or that the real one lacks, and can choose the wrong order."], "structure": {"cell": {"a": 10.012, "c": 10.365}, "sites": [["Co", "3a", 0, 0, 0], ["Au", "18h", 0.1576, 0.8424, 0.0572], ["Zn", "18h", 0.0902, 0.9098, 0.8162], ["Zn", "18h", 0.0983, 0.9017, 0.3913]], "relaxed_in": "r²SCAN", "before_relaxation": {"source": "a calculated one from the Alexandria database", "space_group": "R-3m", "cell": {"a": 10.1, "c": 10.585}, "sites": [["Co", "3a", 0, 0, 0], ["Au", "18h", 0.1576, 0.8424, 0.0553], ["Zn", "18h", 0.0898, 0.9102, 0.8167], ["Zn", "18h", 0.0989, 0.9011, 0.3927]]}}, "values": {"formation_energy_eV_per_atom": -0.106, "energy_above_hull_meV_per_atom": 81, "cohesive_energy_eV_per_atom": 2.37, "band_gap_eV": 0.0, "states_at_fermi_level_per_eV_per_atom": 0.23, "unenhanced_sommerfeld_coefficient_mJ_per_K2_per_mol_of_atoms": 0.54, "density_g_per_cm3": 11.21, "volume_Å3_per_atom": 15.79, "magnetic_order": "antiferromagnetic", "kind_of_order_is_decided_in_this_method": true, "net_moment_μB_per_formula_unit": 0.0, "formation_energy_with_spin_orbit_eV_per_atom": -0.113, "band_gap_with_spin_orbit_eV": 0.0, "states_at_fermi_level_with_spin_orbit_per_eV_per_atom": 0.24, "dimensions_of_bonding": 3, "is_polar": false, "nearest_neighbours_Å": {"Co–Zn": 2.47, "Au–Zn": 2.61}, "neighbours": {"Co": "6 Zn at 2.47 Å and 6 Au at 2.80 Å [icosahedron]", "Au": "7 Zn at 2.61 to 2.76 Å, 1 Co at 2.80 Å and 2 Au at 2.98 Å", "Zn1": "1 Co at 2.47 Å, 4 Au (1 at 2.61, 2 at 2.71 and 1 at 2.76 Å) and 5 Zn (1 at 2.68, 2 at 2.70 and 2 at 2.71 Å)", "Zn2": "3 Au (1 at 2.63 and 2 at 2.64 Å) and 7 Zn at 2.66 to 2.95 Å"}, "lowest_mixture_of_other_formulas": [{"formula": "Au2Zn3", "space_group": "Cmcm", "share_of_atoms": 0.526, "formation_energy_eV_per_atom": -0.211, "structure_is_from": "Alexandria"}, {"formula": "AuZn3", "space_group": "Pm-3n", "share_of_atoms": 0.421, "formation_energy_eV_per_atom": -0.18, "structure_is_from": "the Materials Project"}, {"formula": "Co", "share_of_atoms": 0.053}], "energy_above_that_mixture_meV_per_atom": 81}, "run_times": {"relaxation_and_ground_state": ["The learned potential PET-OMat, first guess at the structure, which DFT may not use (19 atoms): 15 s on 4 vCPUs (AMD EPYC).", "r²SCAN single point, 2 runs (19 atoms): 23 s (128 k-points, light settings) and 30 s (54 k-points, spin-polarised) on 4 vCPUs (Intel Xeon).", "r²SCAN single point, 6 runs (spin-polarised): from 16 s (19 atoms, 128 k-points, light settings) to 84 s (38 atoms, 64 k-points, light settings) on 16 vCPUs (Intel Xeon), summing to 5.0 min.", "r²SCAN relaxation, 2 runs (spin-polarised): 39 s (19 atoms, 128 k-points, 6 steps) and 48 s (38 atoms, 4×4×4 k-mesh, 5 steps) on 16 vCPUs (Intel Xeon).", "r²SCAN single point with band energies (38 atoms, 175 k-points, bands at 50 k-points, spin-polarised): 2.7 min on 16 vCPUs (Intel Xeon).", "r²SCAN single point with density of states (38 atoms, 50 k-points, 400-point k-mesh for the density of states, spin-polarised): 87 s on 16 vCPUs (Intel Xeon).", "r²SCAN+SOC single point with density of states (38 atoms, 50 k-points, 400-point k-mesh for the density of states): 7.1 min on 16 vCPUs (Intel Xeon).", "Together these used 4.8 vCPU-hours."]}}